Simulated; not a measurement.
{"formula": "Cu3NbTe4", "space_group": "P-43m", "property": "point defect", "of": {"defect": "Cu on Nb's site"}, "method": {"name": "HSE06 supercell at one k-point, with the atoms held where r²SCAN+rVV10 left them after a search in PBEsol, and corrected for its size", "program": "VASP 6.6.1, with our DFT code for the band gap and the permittivities, and pydefect 0.10.1 for the correction", "known_error": "This sort of defect wasn't checked systematically, but donors' levels deeper than 0.1 eV were 0.3 eV from measured ones on average, and anion vacancies' 0.5 eV."}, "notes": ["Charges from +2 to −4 were calculated, in a supercell of 48 atoms whose images lie 10.2 Å apart. There, at one mean-value k-point, away from Γ, VASP relaxed 26 defect structures with PBEsol, and then, with r²SCAN+rVV10, the best at each charge that the defect held. A relaxation stops, often at its first step in the second functional, once it is predicted to gain under 4 meV more in the first or 8 meV in the second, and that gain is counted. One that runs out of steps may have up to 50 meV left. The size correction (after Kumagai and Oba) uses a static permittivity of 9.8.", "Where Cu has a partly filled d or f shell, its levels are less sure, since its structures and spins come from semilocal functionals, and a hybrid too can misplace such a shell.", "Each charge's spin was chosen at a k-point that splits degenerate levels, and in PBEsol unless another came close there, so a higher one may be the true one. Only the nearest neighbours are listed, so longer bonds may be left out.", "The remaining notes are on the crystal's structure and ground state.", "r²SCAN+rVV10 puts Cu's and Ag's filled d levels too high, so such a compound's gap is typically 0.6 to 1.1 eV too narrow, and can close."], "caution": "Some of these results are doubtful; see the notes after them.", "values": {"host_band_gap_eV": 1.52, "stable_charges": [0, -1, -2], "transition_levels": [{"charges": "0/-1", "above_valence_band_eV": 0.54, "below_conduction_band_eV": 0.98}, {"charges": "-1/-2", "above_valence_band_eV": 1.02, "below_conduction_band_eV": 0.5}]}, "structure": {"cell": {"a": 5.906}, "sites": [["Cu", "3c", 0, 0.5, 0.5], ["Nb", "1b", 0.5, 0.5, 0.5], ["Te", "4e", 0.2408, 0.2408, 0.2408]], "relaxed_in": "r²SCAN+rVV10", "starting_structure": "a calculated one from the Materials Project"}, "ground_state": {"method": "r²SCAN+rVV10", "program": "our DFT code", "energy_above_hull_meV_per_atom": 0, "magnetic_order": "none"}, "notes_on_the_results": {"notes": ["VASP then ran HSE06 on six of the defect's structures and on the perfect cell, with the atoms held. Those are the states that were stable in r²SCAN or might become so, with any other spin that lay lowest in PBEsol but that neither of the two could hold, and the hybrid hasn't tested any other charge. The valence-band top is the perfect cell's highest level, moved by r²SCAN's step from its k-point to the true top, and the gap of 1.5 eV is HSE06's by our DFT code. These values leave out spin–orbit coupling, which narrows the ground state's gap by 0.08 eV.", "As the Fermi level rises through the gap, the defect's charge goes from 0 to −1, then −2. (0/−1) lies 0.54 eV above the valence-band top and 0.98 eV below the conduction-band bottom. (−1/−2) lies 1.02 eV above the valence-band top and 0.50 eV below the conduction-band bottom. No positive state was found to be stable in the gap (though the crossing (+1/0) lies only 0.10 eV inside the valence band).", "Counting from the valence-band top, the study from r²SCAN+rVV10's energies, in the same gap, has (+1/0) at 0.26 eV; (0/−1) at 0.70 eV; (−1/−2) at 1.19 eV.", "At a charge of −2, with two unpaired electrons and 66% of the atoms' spin on four Te and one Cu, it has 4 Te at 2.58 to 2.69 Å and 4 Cu at 2.61 to 3.13 Å, where Nb had 4 Te at 2.65 Å and 6 Cu at 2.95 Å (of which 2 Cu are now 3.16 to 3.27 Å away), and lies 0.4 Å off the site. At a charge of −1, with three unpaired electrons and 63% of the atoms' spin on four Te and one Cu, it has 4 Te at 2.59 to 2.63 Å and 6 Cu at 2.85 to 3.03 Å, where Nb had 4 Te at 2.65 Å and 6 Cu at 2.95 Å. At a charge of 0, it has 4 Te at 2.48 to 2.60 Å and 3 Cu at 2.58 to 2.62 Å, where Nb had 4 Te at 2.65 Å and 6 Cu at 2.95 Å (of which 3 Cu are now 3.34 to 3.42 Å away), and lies 0.6 Å off the site.", "In r²SCAN another spin lay about as low at a charge of 0 and −1. The hybrid may not have been run with that spin, so such a charge may be more stable than it seems here."]}, "run_times": {"this_property": ["Our DFT code, r²SCAN single point, 2 runs (8 atoms): 13 s (256 k-points) and 15 s (54 k-points) on 4 vCPUs.", "Our DFT code, r²SCAN single point with band energies, 3 runs (8 atoms): from 7 s (54 k-points, bands at 19 k-points) to 11 s (5×5×5 k-mesh, bands at 4 k-points) on 4 vCPUs (Intel Xeon), summing to 26 s.", "Our DFT code, HSE06 single point with band energies (8 atoms, 5×5×5 k-mesh, bands at 5 k-points): 77 s on 16 vCPUs (AMD EPYC).", "Our DFT code, r²SCAN DFPT Γ-point phonons, permittivity and Born charges with their ground state (8 atoms, 5×5×5 k-mesh, further k-points of its own for the field's response): 90 s on 16 vCPUs (AMD EPYC).", "pydefect, finite-size charge corrections, 34 runs: 2 to 4 s each on 4 vCPUs, summing to 80 s.", "Its runs, timed or not, include those on the perfect crystal, and the semilocal search for the defect's structures."]}}